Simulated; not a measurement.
{"film": "amorphous GeS₂", "gas": "He", "method": "Plane-wave PAW DFT in VASP 6.6.1, at Γ, in fixed periodic cells with one neutral molecule or atom of the gas. The learned potential PET-MAD-S 1.6, with D3, proposed the sites and paths, and chose the optimiser's steps. Any structure here was then relaxed on r²SCAN+rVV10's own forces, with a cutoff of 400 eV and VASP's standard PAW datasets for most non-metals. Those settings also gave the vibrations, and leave multiple bonds such as N₂'s about 1% too long. Energies are single points at those structures, with more accurate datasets and a cutoff of 600 eV, in r²SCAN+rVV10, rev-vdW-DF2, PBE0-D3(BJ) and r²SCAN. The last lacks long-range dispersion, and any of them may prefer another site or path than the first's. Spin is assumed to be absent. Energies have no zero-point or thermal term, unless they say so.", "cells": "The film is modelled by 6 periodic cells, with no surface, which were chosen from 10 for a low energy and a wide gap. First a learned NEP potential quenched them from the melt at a median of about 0.5 K/ps under 0.3 GPa, and the learned PET-MAD-S 1.6 annealed those. r²SCAN, in an earlier build of our DFT code, then aged each by keeping whichever of over 100 local disturbances lowered it, and r²SCAN+rVV10 relaxed it to zero stress. This case tried 5 of them, with their atoms relaxed again in VASP.", "check_against_measurements": "This case has no verdict of its own. r²SCAN+rVV10's medians, with zero-point energy, were compared with measurements by marks that were set beforehand. For He, Ne, H₂, O₂, Ar and N₂ in plain, melt-quenched amorphous SiO₂ they're 0.07 eV from silica glass's heats of solution on average, and five bind too strongly. That passes the mark of 0.1 eV, but is 64% of their mean size, so it shows little more than that they're small. SiO₂ of ordinary density that was built by bond switching does the same.", "known_errors": "These are in r²SCAN+rVV10, with percentages of the values' mean size. A case's cells scatter by 0.12 eV (33%) on average, as a standard deviation, so a median of five is itself rough. In cells of 22 films, nearly all of light elements, eight k-points, relaxing at the final settings, or single points in a second code (our DFT code) each moved the value by at most 0.006 eV (under 2%) on average, as did eight copies of the cell with one molecule, in the learned potential. A harder search from another seed found a site more than 0.05 eV lower in 1 of 30 cells, by 0.38 eV (57% of that one).", "film_alone": {"atoms_in_a_cell": {"Ge": 34, "S": 68}, "density_g_per_cm3": 2.72, "median_gap_at_Γ_eV": {"r²SCAN+rVV10": 1.5, "rev-vdW-DF2": 1.31, "PBE0-D3(BJ)": 2.79, "r²SCAN": 1.51}}, "definitions": "A cell's energy of solution is that of moving one molecule or atom from the vacuum to the lowest site found in that cell, and is negative where it binds. The gas has to stay whole, with no new covalent bond, though it may bind to a metal's ion, and H₂O, NH₃, HF and H₂ to any cation. The potential relaxed it from dozens of starts in each cell, and r²SCAN+rVV10 from the lowest few of those. A real film also has rare sites that cells so small lack, which could hold the first of a gas more tightly. The gas's vibrations are harmonic, with the film held. One whose force constant is negative or under 0.05 eV/Å² is listed as soft, and is raised to that wherever it's used. The film's strain energy is that of its atoms as they stand, with the gas taken away, minus the relaxed film's. Two of the film's atoms count as bonded up to 0.33 Å beyond their covalent radii's sum, but not a metal to a metal, Si or Ge, nor two cations that only share an edge. A bond is listed as broken or made only if their distance also changes by more than 0.5 Å.", "cells_with_a_value": 5, "median_energy_of_solution_eV": {"r²SCAN+rVV10": -0.02, "rev-vdW-DF2": -0.04, "PBE0-D3(BJ)": -0.04, "r²SCAN": 0.01}, "methods_with_dispersion_agree": {"on_the_sign": true, "spread_eV": 0.02}, "r²SCAN+rVV10's_median_with_the_gas's_zero-point_energy_eV": -0.01, "by_cell": {"cell 1": {"energy_above_the_free_gas_eV": {"r²SCAN+rVV10": -0.02, "rev-vdW-DF2": -0.03, "PBE0-D3(BJ)": -0.03, "r²SCAN": 0.02}, "r²SCAN+rVV10": {"zero-point_energy_above_the_free_gas's_eV": 0.02, "gas's_wavenumbers_per_cm": [60, 90, 120], "nearest_contacts_Å": "He···Ge 3.36, He···S 3.39, He···S 3.44, He···S 3.49, He···S 3.52, He···S 3.54", "gas's_Bader_charge": -0.02, "from_its_centre_to_the_untouched_film's_nearest_atom_Å": 3.34, "film's_largest_move_Å": "S 0.04", "film's_strain_energy_eV": 0.0, "film's_bonds_changed": "none", "film's_atoms_within_4_Å_of_that_centre": "Ge -1.33 3.02 -0.62; S 0.39 -2.13 -2.61; S -2.21 -2.64 0.01; S -0.06 -1.79 3.00; S 3.15 -1.08 1.13; S 2.31 2.69 0.03; Ge -0.42 -3.46 -1.00; S 0.75 1.68 3.18; Ge 1.81 -2.54 2.05"}}, "cell 2": {"energy_above_the_free_gas_eV": {"r²SCAN+rVV10": -0.02, "rev-vdW-DF2": -0.04, "PBE0-D3(BJ)": -0.04, "r²SCAN": 0.01}, "r²SCAN+rVV10": {"zero-point_energy_above_the_free_gas's_eV": 0.02, "gas's_wavenumbers_per_cm": ["soft", 70, 120], "nearest_contacts_Å": "He···S 3.29, He···S 3.39, He···S 3.48, He···S 3.55, He···S 3.57, He···S 3.90", "gas's_Bader_charge": -0.01, "from_its_centre_to_the_untouched_film's_nearest_atom_Å": 3.29, "film's_largest_move_Å": "S 0.03", "film's_strain_energy_eV": 0.0, "film's_bonds_changed": "none", "film's_atoms_within_4_Å_of_that_centre": "S 0.95 1.04 2.98; S -0.33 2.17 -2.58; S -2.65 -0.99 -2.02; S 3.39 -1.04 -0.09; S -2.81 -1.84 1.22; S -3.17 1.86 1.31; Ge -2.59 -2.81 -0.79"}}, "cell 3": {"energy_above_the_free_gas_eV": {"r²SCAN+rVV10": 0.0, "rev-vdW-DF2": -0.02, "PBE0-D3(BJ)": -0.02, "r²SCAN": 0.04}, "r²SCAN+rVV10": {"zero-point_energy_above_the_free_gas's_eV": 0.02, "gas's_wavenumbers_per_cm": [100, 100, 140], "nearest_contacts_Å": "He···S 3.15, He···S 3.20, He···S 3.28, He···S 3.37, He···S 3.46, He···S 3.69", "gas's_Bader_charge": -0.02, "from_its_centre_to_the_untouched_film's_nearest_atom_Å": 3.11, "film's_largest_move_Å": "S 0.04", "film's_strain_energy_eV": 0.0, "film's_bonds_changed": "none", "film's_atoms_within_4_Å_of_that_centre": "S 0.13 0.58 -3.09; S 2.59 1.62 0.98; S -2.52 -1.85 1.00; S -2.13 2.27 1.30; S 1.72 -2.90 0.79; S 0.40 3.53 -1.02; S -0.85 -3.18 -1.96"}}, "cell 4": {"energy_above_the_free_gas_eV": {"r²SCAN+rVV10": -0.03, "rev-vdW-DF2": -0.05, "PBE0-D3(BJ)": -0.04, "r²SCAN": 0.0}, "r²SCAN+rVV10": {"zero-point_energy_above_the_free_gas's_eV": 0.01, "gas's_wavenumbers_per_cm": ["soft", "soft", "soft"], "nearest_contacts_Å": "He···S 3.74, He···S 3.79, He···S 3.88, He···S 3.95, He···S 4.00, He···S 4.07", "gas's_Bader_charge": -0.01, "from_its_centre_to_the_untouched_film's_nearest_atom_Å": 3.74, "film's_largest_move_Å": "S 0.02", "film's_strain_energy_eV": 0.0, "film's_bonds_changed": "none", "film's_atoms_within_4_Å_of_that_centre": "S 3.05 -1.51 -1.55; S -0.13 -3.42 1.62; S -1.27 2.03 -3.06; S 2.35 2.87 1.35"}}, "cell 5": {"energy_above_the_free_gas_eV": {"r²SCAN+rVV10": -0.03, "rev-vdW-DF2": -0.05, "PBE0-D3(BJ)": -0.05, "r²SCAN": 0.0}, "r²SCAN+rVV10": {"zero-point_energy_above_the_free_gas's_eV": 0.01, "gas's_wavenumbers_per_cm": ["soft", "soft", "soft"], "nearest_contacts_Å": "He···S 3.65, He···S 3.85, He···S 3.88, He···S 3.98, He···S 4.00, He···S 4.05", "gas's_Bader_charge": -0.01, "from_its_centre_to_the_untouched_film's_nearest_atom_Å": 3.64, "film's_largest_move_Å": "S 0.02", "film's_strain_energy_eV": 0.0, "film's_bonds_changed": "none", "film's_atoms_within_4_Å_of_that_centre": "S -0.25 2.25 -2.86; S -1.21 -1.38 -3.38; S -3.30 1.17 -1.67; S -1.35 0.74 3.67"}}}, "run_times": ["r²SCAN+rVV10 relaxation and vibrations of the free gas, in VASP (1 atoms): 45 s on 16 vCPUs (AMD EPYC).", "single points in r²SCAN+rVV10, then rev-vdW-DF2, then r²SCAN, then PBE0-D3(BJ), in VASP, 16 runs (1 to 103 atoms): 185 to 9,855 s each on 16 vCPUs (AMD EPYC, Intel Xeon).", "r²SCAN+rVV10 relaxation of the film alone, in VASP, 8 runs (102 atoms): 590 to 4,396 s each on 16 vCPUs (AMD EPYC, Intel Xeon).", "the search for sites and paths with the learned potential PET-MAD-S 1.6, 5 runs (103 atoms): 816 to 1,901 s each on 16 vCPUs (AMD EPYC, Intel Xeon).", "r²SCAN+rVV10 relaxation of the gas at a site, in VASP, 20 runs (103 atoms): 284 to 2,127 s each on 16 vCPUs (AMD EPYC, Intel Xeon).", "r²SCAN+rVV10 search for the saddle at a top, in VASP, 59 runs (103 atoms): 580 to 11,974 s each on 16 vCPUs (AMD EPYC, Intel Xeon).", "r²SCAN+rVV10 relaxations from both sides of the highest top, in VASP, 5 runs (103 atoms): 2,295 to 7,751 s each on 16 vCPUs (AMD EPYC, Intel Xeon).", "single points in r²SCAN+rVV10, in VASP, 10 runs (102 atoms): 586 to 988 s each on 16 vCPUs (AMD EPYC, Intel Xeon).", "r²SCAN+rVV10 vibrations of the gas in the held film, in VASP, 10 runs (103 atoms): 942 to 1,543 s each on 16 vCPUs (AMD EPYC, Intel Xeon)."]}